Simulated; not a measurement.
{"formula": "Zr4SnS8", "space_group": "R-3m", "property": "optical response and colour of a metal", "method": {"name": "r²SCAN", "program": "dft", "known_error": "In our tests on 21 metals, its reflectance near 633 nm missed the measured one by 4 percentage points in the median, but by 19 to 28 in copper, TiN and AuAl₂, and in an earlier test by 38 in VN."}, "notes": ["The spectrum is that of independent particles, without local fields or spin–orbit coupling. The free electrons' damping isn't calculated, but taken as 0.1 eV. The transitions between bands are smeared by 0.1 eV, and their lifetimes, which would smooth peaks and dips, are left out.", "A reflectance is a flat surface's at normal incidence, and the colour is that of its mirror reflection in daylight. They and ε are means over polarisations. The film is free-standing and has that mean ε, and the sunlight is AM1.5G. The sphere is far smaller than the wavelength, and a value for a range is a mean over photon energy.", "The lowest plasmon is taken as the first energy at which ε₁ rises through zero with an ε₂ under 2, or under 5 if that zero is sharp. The strongest peak of energy loss can lie far higher."], "structure": {"cell": {"a": 7.28, "c": 20.547}, "sites": [["Zr", "3a", 0, 0, 0], ["Zr", "9e", 0.5, 0, 0], ["Sn", "3b", 0, 0, 0.5], ["S", "6c", 0, 0, 0.2621], ["S", "18h", 0.1669, 0.8331, 0.0744]], "relaxed_in": "r²SCAN", "starting_structure": "a calculated one from the Alexandria database"}, "values": {"unscreened_plasma_energy_of_free_electrons_eV": 2.59, "least_unscreened_plasma_energy_over_polarisations_eV": 0.54, "polarisation_of_plasmon_and_onset": "across c", "lowest_plasmon_eV": 1.2, "interband_onset_eV": null, "width_of_clear_window_above_plasmon_eV": 0.45, "reflectance_percent": {"450 nm": 38, "550 nm": 30, "633 nm": 24, "650 nm": 24}, "permittivity_at_633_nm": {"ε1": 8.5, "ε2": 1.7}, "interband_ε2": {"0.5 eV": 10, "0.75 eV": 1.9, "1 eV": 0.39, "1.25 eV": 0.6, "1.5 eV": 0.8, "2 eV": 1.7, "3 eV": 7.9, "5 eV": 6.0}, "colour_CIELAB": {"L*": 61, "a*": -4, "b*": -10, "C*": 10}, "sunlight_absorbed_by_an_opaque_piece_percent": 68, "daylight_through_a_10_nm_film_percent": 61, "width_of_hyperbolic_range_eV": 0.73, "absorption_of_a_small_sphere_in_water_um2_per_um3": {"400 to 700 nm": 7.7, "700 to 1350 nm": 10}, "mean_interband_ε2_from_800_to_2500_nm": 1.8}, "ground_state": {"method": "r²SCAN", "program": "dft", "energy_above_hull_meV_per_atom": 65, "magnetic_order": "none"}, "notes_on_the_results": {"notes": ["The free electrons' plasma energy is 2.59 eV (3.2 across c and 0.5 along c). The plasmon is given for light polarised across c, where the crystal conducts best. With the transitions between bands, the lowest plasmon lies at 1.20 eV, where that polarisation's ε₁ rises through zero and ε₂, with the free electrons' part, is 1.2. By axis, the lowest plasmons are: 1.20 eV across c and none under 8 eV along c.", "Up to 8 eV, the mean ε₂ of the transitions between bands has local peaks of 10 at 2.8 eV and 10 at 5.7 eV. For light polarised across c, the ε₂ of the transitions between bands is already over 1 at 0.3 eV, the lowest energy that is looked at, so no onset is given. But it falls under 1 higher up. Counting only energies below 5 eV, it stays there longest from 0.86 eV, and that stretch ends at 1.65 eV. It stays under 1 from the plasmon up to 1.65 eV, which is a clear window of 0.45 eV.", "At 633 nm, depending on the polarisation, it reflects 22% across c and 28% along c, a contrast of 6 points.", "Between 0.5 and 5 eV, a small sphere of it in water absorbs with its most prominent peak at 1.04 eV, where its cross-section for each volume is 55 μm² per μm³ and ε is −3.6 + 1.3i for the polarisation that absorbs most. The sphere's plasmon needs ε₁ near −3.5 and a small ε₂.", "From 0.40 eV to 1.13 eV the crystal is hyperbolic: ε₁ is negative for one polarisation and positive for another, and in both larger in size than ε₂. The loss matters least at 0.84 eV, where ε is −11 + 2.7i across c and 6.4 + 0.67i along c. Its lower end is set by the positive ε₁, and just beyond it ε is 5.4 + 5.5i along c. Its upper end is set by the negative ε₁, and just beyond it ε is −1.2 + 1.2i across c."]}, "run_times": {"this_property": ["r²SCAN single point with independent-particle optics (13 atoms, 6×6×6 k-mesh, 165 bands, k·p interpolation between the k-points): 57 s on 4 vCPUs (AMD EPYC)."]}}